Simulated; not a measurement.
{"formula": "Cs3Re3S4I4", "space_group": "Fm-3m", "property": "electronic permittivity and Born charges", "method": {"name": "HSE06 perturbation theory, with the ions held, on the structure from r²SCAN+rVV10", "program": "dft", "known_error": "In our tests of HSE06 on 19 crystals without moments, the electronic permittivity was typically 2% from the measured one, and at worst 35% too low."}, "notes": ["The indices and the reflectance, at normal incidence, hold well below the gap and above the vibrations, and the polarisability is by Clausius and Mossotti's relation.", "Tensors have x along a and y in the plane of a and b, and a Born tensor is that of the atom at its site's listed position, with a row for each direction of the field. An element's sites are numbered in the structure's order.", "The structure's stability wasn't tested in HSE06.", "The values leave out spin–orbit coupling.", "The remaining notes are on the crystal's structure and ground state.", "The gap in r²SCAN+rVV10 is typically 20 to 30% too narrow, by our tests.", "With spin–orbit coupling a gap in r²SCAN+rVV10 is usually too narrow, so it needn't be nearer the real one than the gap without."], "caution": "The crystal's structure or ground state is in some doubt; see the notes after the results.", "structure": {"cell": {"a": 15.795}, "sites": [["Cs", "24d", 0, 0.25, 0.25], ["Re", "24e", 0.1159, 0, 0], ["S", "32f", 0.1076, 0.1076, 0.1076], ["I", "8c", 0.25, 0.25, 0.25], ["I", "24e", 0.2928, 0, 0]], "relaxed_in": "r²SCAN+rVV10", "starting_structure": "a measured one from the Crystallography Open Database"}, "values": {"electronic_permittivity": 3.88, "refractive_index": 1.97, "principal_refractive_indices": [1.969, 1.969, 1.969], "birefringence": 0.0, "reflectance_below_the_gap": 0.106, "electronic_polarisability_Å3_per_formula_unit": 57.6, "electronic_permittivity_tensor": [[3.88, 0, 0], [0, 3.88, 0], [0, 0, 3.88]], "born_charges_e": [{"site": "Cs", "mean": 1.38, "tensor": [[1.15, 0, 0], [0, 1.49, 0.69], [0, 0.69, 1.49]]}, {"site": "Re", "mean": 0.63, "tensor": [[0.69, 0, 0], [0, 0.59, 0], [0, 0, 0.59]]}, {"site": "S", "mean": -0.57, "tensor": [[-0.57, -0.24, -0.24], [-0.24, -0.57, -0.24], [-0.24, -0.24, -0.57]]}, {"site": "I1", "mean": -1.47}, {"site": "I2", "mean": -0.75, "tensor": [[-1.42, 0, 0], [0, -0.41, 0], [0, 0, -0.41]]}]}, "ground_state": {"method": "r²SCAN+rVV10", "program": "dft", "energy_above_hull_meV_per_atom": 0, "magnetic_order": "none"}, "notes_on_the_results": {"notes": ["The remaining notes are on the crystal's structure and ground state.", "The ground state's band edges weren't searched for again with spin–orbit coupling, so its gap with that may be too wide."]}, "run_times": {"this_property": ["HSE06 single point (28 atoms, 2×2×2 k-mesh): 28 s on 16 vCPUs (AMD EPYC).", "HSE06 DFPT permittivity and Born charges with their ground state (28 atoms, 2×2×2 k-mesh, further k-points of its own for the field's response): 1.7 min on 32 vCPUs (AMD EPYC).", "Together these used 61 vCPU-minutes."]}}